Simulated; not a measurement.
{"formula": "In3Ti2Cl9", "space_group": "Cmc2_1", "property": "altermagnetism and spin splitting", "method": {"name": "r²SCAN+U+rVV10 (U = 1.4 eV on Ti)", "program": "dft", "known_error": "Its classing of a given order agreed with a second analysis for all 137 antiferromagnets in our tests, so it is as sure as the calculated order and structure."}, "notes": ["The remaining notes are on the crystal's structure and ground state.", "In our tests on five chlorides and bromides, the gap in r²SCAN with a U was up to 1.5 eV too narrow.", "r²SCAN+U+rVV10 can choose the wrong magnetic order, or give one to a crystal that really has none.", "A U can give moments to a compound with one d electron that really has none, as it does the metal SrVO₃, and VO₂, whose ions really pair.", "With a U, an order of the d orbitals can distort a crystal far more than it really does."], "caution": "Some of these results are doubtful; see the notes after them.", "structure": {"cell": {"a": 7.002, "b": 12.052, "c": 17.373}, "sites": [["In", "4a", 0, 0.0073, 0], ["In", "4a", 0, 0.3004, 0.2928], ["In", "4a", 0, 0.319, 0.6674], ["Ti", "4a", 0, 0.3405, 0.8822], ["Ti", "4a", 0, 0.3409, 0.0647], ["Cl", "4a", 0, 0.1744, 0.1409], ["Cl", "4a", 0, 0.1763, 0.8051], ["Cl", "4a", 0, 0.4994, 0.4741], ["Cl", "8b", 0.2359, 0.2555, 0.9742], ["Cl", "8b", 0.2484, 0.0827, 0.6362], ["Cl", "8b", 0.2488, 0.084, 0.3105]], "relaxed_in": "r²SCAN+U+rVV10 (U = 1.4 eV on Ti)", "starting_structure": "a calculated one from the Materials Project"}, "values": {"is_altermagnet": false, "largest_spin_moment_within_a_sphere_μB": 0.79, "best_other_order_less_best_altermagnet_meV_per_magnetic_atom": -0.2}, "ground_state": {"method": "r²SCAN+U+rVV10", "program": "dft", "energy_above_hull_meV_per_atom": 0, "magnetic_order": "antiferromagnetic"}, "notes_on_the_results": {"notes": ["In the calculated order, spins are opposed in all of the Ti1–Ti2 pairs at 3.17 Å. An element's sites are numbered as they come in the structure. The real crystal's pattern can be another.", "It isn't an altermagnet, since a translation takes one spin's atoms to the other's, which makes the two spins' bands the same at every k-point. Of the orders that were searched, the best altermagnet lies within 0.5 meV per Ti of it, which is too close to rank. That compares the best order of each sort on the structure and k-points of the search's rougher runs, and so leaves out what each gains by relaxing.", "The remaining notes are on the crystal's structure and ground state.", "The crystal's relaxation began in space group P6_3mc with 28 atoms in the primitive cell, and didn't keep that symmetry."]}}